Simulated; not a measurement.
{"formula": "C16H15NO2", "space_group": "P-1", "property": "band gap under pressure", "method": {"name": "r²SCAN+rVV10, from cells of slightly less and more volume with the shape and atoms relaxed, at 0 K", "program": "dft", "known_error": "In our tests of r²SCAN on nine mostly stiff crystals without moments, the gap's dE/d ln V was on average 1.0 eV from the measured one and its dE/dP 7 meV per GPa, though a soft crystal's error per GPa can be many times that."}, "notes": ["Its molecules, chains or layers are only weakly bound to one another, so the modulus, and any slope per GPa, is rough.", "The remaining notes are on the crystal's structure and ground state.", "In a crystal of molecules, the gap in r²SCAN+rVV10 was typically 35 to 45% narrower than by G₀W₀ in our tests."], "structure": {"cell": {"a": 7.692, "b": 8.187, "c": 10.315, "alpha": 81.22, "beta": 79.98, "gamma": 80.71}, "sites": [["C", "2i", 0.0436, 0.2717, 0.0443], ["C", "2i", 0.0603, 0.5644, 0.329], ["C", "2i", 0.0717, 0.7331, 0.309], ["C", "2i", 0.0862, 0.5244, 0.686], ["C", "2i", 0.1271, 0.7363, 0.9041], ["C", "2i", 0.1249, 0.8244, 0.6628], ["C", "2i", 0.1433, 0.2794, 0.383], ["C", "2i", 0.1785, 0.8395, 0.7767], ["C", "2i", 0.2007, 0.4466, 0.3661], ["C", "2i", 0.232, 0.7815, 0.3244], ["C", "2i", 0.2812, 0.6537, 0.9735], ["C", "2i", 0.304, 0.961, 0.7816], ["C", "2i", 0.3615, 0.4929, 0.3784], ["C", "2i", 0.3752, 0.6635, 0.3563], ["C", "2i", 0.3983, 0.7835, 0.9859], ["C", "2i", 0.4623, 0.873, 0.8496], ["H", "2i", 0.0389, 0.1758, 0.7178], ["H", "2i", 0.0811, 0.3441, 0.9492], ["H", "2i", 0.1506, 0.2049, 0.0961], ["H", "2i", 0.1587, 0.9057, 0.5715], ["H", "2i", 0.2327, 0.5889, 0.0705], ["H", "2i", 0.2447, 0.9131, 0.3122], ["H", "2i", 0.2335, 0.059, 0.841], ["H", "2i", 0.3198, 0.8743, 0.0486], ["H", "2i", 0.3614, 0.5603, 0.9137], ["H", "2i", 0.3487, 0.0206, 0.6816], ["H", "2i", 0.4736, 0.4016, 0.4024], ["H", "2i", 0.4532, 0.0348, 0.1425], ["H", "2i", 0.4571, 0.2172, 0.2124], ["H", "2i", 0.5002, 0.7038, 0.3631], ["H", "2i", 0.5113, 0.7238, 0.0356], ["O", "2i", 0.2235, 0.1446, 0.4195], ["O", "2i", 0.2283, 0.4667, 0.7206], ["N", "2i", 0.0271, 0.6953, 0.6533]], "relaxed_in": "r²SCAN+rVV10", "starting_structure": "a measured one from the Crystallography Open Database"}, "values": {"gap_slope_with_pressure_meV_per_GPa": null, "gap_slope_with_log_volume_eV": null, "least_direct_gap_slope_with_log_volume_eV": 1.94, "hydrostatic_bulk_modulus_GPa": 10.0}, "ground_state": {"method": "r²SCAN+rVV10", "program": "dft", "energy_above_hull_meV_per_atom": 187, "band_gap_eV": 2.4, "magnetic_order": "none"}, "notes_on_the_results": {"notes": ["With 2% less and more volume (steps of 0.02 in ln V), and the shape and atoms relaxed, the pressure changes by +0.22 and −0.18 GPa, which is a bulk modulus of 10.0 GPa. Each 1% of volume changes a by 0.35%, b by 0.25% and c by 0.41%, and the angles too.", "The r²SCAN+rVV10 gap changes by −41 meV when squeezed and by +31 meV when stretched. Those make no single slope, as the bottom of the conduction bands moves to another k-point when squeezed. The squeezed side alone gives a dE/d ln V of 2.04 eV and the stretched side 1.54, and neither counts as a result.", "The least direct gap changes by −40 meV when squeezed and by +38 meV when stretched, so its dE/d ln V is 1.94 eV and its dE/dP is −194.5 meV per GPa.", "The remaining notes are on the crystal's structure and ground state.", "Its volume ends 6% smaller than in the measured structure from which it began. The calculation leaves out thermal and zero-point expansion."]}, "run_times": {"this_property": ["r²SCAN+rVV10 relaxation in a fixed cell, 11 runs (68 atoms, 72 k-points): from 37 s (1 step) to 4.2 min (10 steps) on 16 vCPUs, summing to 18 min.", "r²SCAN+rVV10 single point with band energies, 3 runs (68 atoms, 18 k-points): from 8 s to 32 s (both of those: bands at 35 k-points) on 16 vCPUs, summing to 64 s.", "Together these used 5.2 vCPU-hours."]}}